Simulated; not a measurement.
{"formula": "C20H28MnNa2O26", "space_group": "C2/m", "property": "refractive index and optical absorption", "method": {"name": "r²SCAN+U+rVV10 by independent particles, moved to HSE06's gap, without excitons, local fields, phonons or spin–orbit coupling", "program": "dft", "known_error": "We have no test on magnets, and in our tests on 54 other crystals with direct gaps over 1.2 eV, it missed the refractive index measured below the gap by 3% on average."}, "notes": ["In a magnet one shift for all transitions is crude, and those within an ion's own shell, which colour many such crystals, are missing. Local fields would lower the index and the absorption most for light polarised perpendicular to its chains.", "The onsets share the error of HSE06's gap. In our tests on eight chalcogenides of divalent manganese, HSE06 missed the measured gap by 0.3 eV on average, and was about 1 eV too narrow in the one oxide.", "Coordinates of k are in the reciprocal axes of the conventional cell.", "The remaining notes are on the crystal's structure and ground state.", "In our tests on oxides of divalent Mn or Ni, the gap in r²SCAN with a U was mostly too narrow, by up to 1.8 eV.", "r²SCAN+U+rVV10 can choose the wrong magnetic order, or give one to a crystal that really has none."], "caution": "The crystal's structure or ground state is in some doubt; see the notes after the results.", "values": {"refractive_index_at_long_wavelengths": 1.66, "electronic_permittivity": 2.76, "refractive_index_at_589_nm": 1.7, "refractive_index_at_589_nm_by_polarisation": {"at 20° from a": 1.47, "at 33° from c": 1.8, "along b": 1.81}, "birefringence_at_long_wavelengths": 0.314, "birefringence_at_589_nm": 0.347, "abbe_number": null, "onset_of_direct_absorption_at_1_per_μm_eV": 4.22, "onset_above_band_gap_eV": 1.65, "onset_of_direct_absorption_at_10_per_μm_eV": 4.48, "direct_absorption_at_589_nm_per_μm": 0, "efficiency_of_an_ideal_solar_cell_0.5_μm_thick_by_direct_absorption_percent": 1.6}, "structure": {"cell": {"a": 7.016, "b": 20.212, "c": 10.334, "beta": 102.4}, "sites": [["Na", "4i", 0.3172, 0, 0.3289], ["Mn", "2a", 0, 0, 0], ["H", "4h", 0, 0.1254, 0.5], ["H", "4h", 0, 0.3663, 0.5], ["H", "8j", 0.09, 0.1342, 0.0592], ["H", "8j", 0.0876, 0.3718, 0.0609], ["H", "8j", 0.1027, 0.039, 0.7686], ["H", "8j", 0.1178, 0.461, 0.933], ["H", "8j", 0.2298, 0.2491, 0.1577], ["H", "8j", 0.2233, 0.4617, 0.401], ["C", "4h", 0, 0.1788, 0.5], ["C", "4h", 0, 0.3128, 0.5], ["C", "8j", 0.1001, 0.2108, 0.6136], ["C", "8j", 0.0997, 0.2808, 0.6137], ["C", "8j", 0.1986, 0.1643, 0.7227], ["C", "8j", 0.1971, 0.3283, 0.7211], ["O", "4g", 0, 0.1051, 0], ["O", "4g", 0, 0.4013, 0], ["O", "4i", 0.0349, 0, 0.7929], ["O", "4i", 0.3149, 0, 0.094], ["O", "4i", 0.3284, 0, 0.5611], ["O", "8j", 0.2018, 0.1042, 0.6972], ["O", "8j", 0.2031, 0.3874, 0.6968], ["O", "8j", 0.2271, 0.1947, 0.1614], ["O", "8j", 0.226, 0.3125, 0.163]], "relaxed_in": "r²SCAN+U+rVV10 (U = 1.7 eV on Mn)", "starting_structure": "a measured one from the Crystallography Open Database"}, "ground_state": {"method": "r²SCAN+U+rVV10", "program": "dft", "energy_above_hull_meV_per_atom": 91, "magnetic_order": "ferromagnetic", "kind_of_order_is_decided_in_this_method": false}, "notes_on_the_results": {"notes": ["Every transition is moved up by 1.09 eV, which makes the least direct gap 2.57 eV, as in HSE06. That is also its band gap.", "The transition across r²SCAN+U+rVV10's least direct gap, at the zone-boundary point k = (0, 0, 0.5), is forbidden or nearly so: its Kane energy 2|p|²/m is under 0.01 eV. The first transition at that point whose mean Kane energy is 1 eV or more lies 1.94 eV higher.", "Direct absorption that is under 1 per μm, but can still matter in a thick piece, begins at the least direct gap of 2.57 eV.", "Some polarisation reaches 1 per μm at 4.20 eV, and at 4.52 eV all of them do, a spread of 0.32 eV. The first polarisation lies at 24° from c and the last along b, 90° apart.", "Up to 10 eV, the mean ε₂, smoothed by 0.1 eV, has 6 peaks, of which the lowest in energy and the most prominent are 1.7 at 4.6 eV, 3.8 at 5.1 eV, 2.2 at 6.1 eV and 2.6 at 8.5 eV.", "The mean index rises by 0.0361 from 656 to 486 nm, for an Abbe number of 19.4, which doesn't count, since the crystal absorbs at or near those wavelengths.", "Sunlight (AM1.5G) offers 5.4 mA/cm² above the band gap of 2.57 eV, of which a film 500 nm thick on a mirror, with no reflection at its front, absorbs 0.8. With only the radiative loss of a perfect absorber with that gap, a film's efficiency would be 1.6%.", "The remaining notes are on the crystal's structure and ground state.", "Its volume ends 6% smaller than in the measured structure from which it began. The calculation leaves out thermal and zero-point expansion.", "The magnetic order is undecided, since the lowest states are too close to rank with confidence. The spins lie 7.0 Å or more apart and hardly couple, so they would be paramagnetic at all but the lowest temperatures."]}, "run_times": {"this_property": ["HSE06 single point with band energies (77 atoms, 10 k-points, bands at 5 k-points, spin-polarised): 44 s on 32 vCPUs (AMD EPYC).", "r²SCAN+U+rVV10 single point with independent-particle optics (77 atoms, 80 k-points, 40-point k-mesh for the optics, 334 bands, k·p interpolation between the k-points, spin-polarised): 4.1 min on 16 vCPUs (AMD EPYC).", "r²SCAN+U+rVV10 single point with independent-particle optics (77 atoms, 80 k-points, 1 k-point for the optics, 96 empty bands, spin-polarised): 3.2 min on 16 vCPUs (AMD EPYC).", "Together these used 2.3 vCPU-hours."]}}